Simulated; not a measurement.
{"formula": "GaAs", "space_group": "F-43m", "property": "the cohesive energy", "method": {"name": "diffusion Monte Carlo on cohesion, starting from the crystal as relaxed in r²SCAN", "program": "QMCPACK 4.4.0; Quantum ESPRESSO 7.5", "as_run": ["QMCPACK calculated the energy by diffusion Monte Carlo, with the nodes of LDA's orbitals, for the structure that r²SCAN relaxed, and moved no atom."], "by_quantity": ["cohesive energy: diffusion Monte Carlo"], "in_general": "Fixed-node diffusion Monte Carlo on LDA's orbitals with ccECP pseudopotentials, extrapolated from two supercells and two time steps, without vibrations or spin–orbit coupling. In our tests this set-up missed twelve simple crystals' measurements without zero-point energy (Goldzak et al., 2022) by 0.05 eV per atom on average and 0.12 at most. r²SCAN's average was 0.06. This set-up missed some compounds of Ti or later groups' metals by up to 0.8. Quantum ESPRESSO gives the crystal's orbitals and size corrections, and QMCPACK its energy. The free atoms are QMCPACK's on PySCF's orbitals, or PySCF's alone for H, Li, Be, Na and Mg. Our own scripts extrapolate the energies.", "caveats": ["In our tests, compounds of Ga, Ge, In, Sn, Pb and Bi, whose pseudopotentials have the outer d shell in the core, were bound from 0.5 eV too strongly to 1.2 too weakly for each such atom, so the cohesive energy of GaAs may be off by up to 0.60 eV per atom, beyond its error.", "Spin–orbit coupling, which is left out, lowers the free atoms by about 0.04 eV per atom, by measured or calculated levels, so the cohesive energy of GaAs is too high by up to about that much, here and in a functional alike.", "The error is that of the walks' statistics and of the extrapolation from two supercells to an endless crystal, with an allowance for the fixed nodes and the pseudopotentials. That allowance, 0.06 eV per atom, mostly cancels between two forms of one formula. But a run scatters by about 0.02, or about its statistical error where that is larger, and such scatter doesn't cancel."]}, "notes": ["QMCPACK calculated the energy by diffusion Monte Carlo, with the nodes of LDA's orbitals, for the structure that r²SCAN relaxed, and moved no atom.", "The error is that of the walks' statistics and of the extrapolation from two supercells to an endless crystal, with an allowance for the fixed nodes and the pseudopotentials. That allowance, 0.06 eV per atom, mostly cancels between two forms of one formula. But a run scatters by about 0.02, or about its statistical error where that is larger, and such scatter doesn't cancel. The statistical error is a chosen aim, which longer walks would lower."], "caution": "Some of these results are doubtful; see the notes after them.", "values": {"cohesive_energy_by_diffusion_Monte_Carlo_in_eV_per_atom": 3.36, "correction_by_diffusion_Monte_Carlo_to_the_cohesive_energy_in_eV_per_atom": null}, "structure": {"cell": {"a": 5.666}, "sites": [["Ga", "4a", 0, 0, 0], ["As", "4c", 0.25, 0.25, 0.25]], "relaxed_in": "r²SCAN", "starting_structure": "a measured one from the Crystallography Open Database"}, "notes_on_the_results": {"notes": ["Cohesive energy by diffusion Monte Carlo: 3.36 ± 0.07 eV per atom, from free atoms with the same pseudopotentials, without zero-point motion.", "r²SCAN itself gives 3.31 eV per atom. The difference, 0.05, doesn't count as a correction, since this set-up may have a larger error for such a compound.", "The walks were in supercells of 16 and 60 atoms at a time step of 0.025 Ha⁻¹, and in the smaller at 0.05 too. Their cohesive energies were first corrected in LDA, by +0.081 and −0.045 eV per atom for their k-points, and by −0.330 and −0.088 for their size, after Kwee, Zhang and Krakauer (2008). The extrapolation to an endless crystal then changes the larger's by −0.029, and that to no time step by +0.010. The walks' statistics alone give an error of 0.015. In our tests, compounds of Ga, Ge, In, Sn, Pb and Bi, whose pseudopotentials have the outer d shell in the core, were bound from 0.5 eV too strongly to 1.2 too weakly for each such atom, so the cohesive energy of GaAs may be off by up to 0.60 eV per atom, beyond its error. Spin–orbit coupling, which is left out, lowers the free atoms by about 0.04 eV per atom, by measured or calculated levels, so the cohesive energy of GaAs is too high by up to about that much, here and in a functional alike."], "on_the_method": {"uncertainty_of_the_calculation": {"cohesive energy": "0.07 eV per atom"}}}, "run_times": {"this_calculation": ["Quantum ESPRESSO, LDA ground states without and with the KZK finite-size correction (2 atoms, 288 k-points, 100 Ry cutoff): 9 s on 16 vCPUs (AMD EPYC)."]}}